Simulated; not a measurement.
{"formula": "Bi7Cu4S12", "space_group": "C2/m", "property": "plasma frequency and Fermi velocity", "method": {"name": "r²SCAN", "program": "The DFT code and BoltzTraP2 26.3.1", "known_error": "In our tests on 28 metals, its plasma frequencies missed the measured ones by 13% in the median and were mostly too high, most of all in the magnets Fe and FeSn, at 1.7 and 2.6 times the measured."}, "notes": ["BoltzTraP2 interpolated the bands from 314 irreducible k-points. The sums over the Fermi surface are at 300 K, without spin–orbit coupling. The plasma frequency is Drude's, unscreened. All electrons are taken to have one mean free path λ, which isn't calculated. Correlations that make electrons heavier are left out."], "values": {"plasma_frequency_eV": 1.77, "rms_fermi_velocity_1e5_m_per_s": 4.47, "resistivity_times_mean_free_path_1e-16_ohm_m2": 80.7, "lowest_plasma_frequency_eV": 0.6, "highest_plasma_frequency_eV": 2.69, "resistivity_times_mean_free_path_along_best_axis_1e-16_ohm_m2": 41.0, "resistivity_times_mean_free_path_along_worst_axis_1e-16_ohm_m2": 408}, "structure": {"cell": {"a": 18.515, "b": 3.923, "c": 15.116, "beta": 102.56}, "sites": [["Bi", "2a", 0, 0, 0], ["Bi", "4i", 0.0096, 0, 0.7202], ["Bi", "4i", 0.2358, 0, 0.3706], ["Bi", "4i", 0.3281, 0, 0.0886], ["Cu", "4i", 0.3343, 0, 0.8587], ["Cu", "4i", 0.4087, 0, 0.5082], ["S", "4i", 0.1577, 0, 0.7828], ["S", "4i", 0.1609, 0, 0.0618], ["S", "4i", 0.1603, 0, 0.4972], ["S", "4i", 0.3501, 0, 0.7171], ["S", "4i", 0.4749, 0, 0.3921], ["S", "4i", 0.4794, 0, 0.1228]], "relaxed_in": "r²SCAN", "starting_structure": "a calculated one from the Materials Project"}, "ground_state": {"method": "r²SCAN", "program": "dft", "energy_above_hull_meV_per_atom": 40, "magnetic_order": "none"}, "notes_on_the_results": {"notes": ["The plasma frequency is 2.69 eV at 2° from a, 1.33 along b and 0.60 at 2° from the normal to the ab plane, with a root mean square of 1.77. On their own k-mesh, these sums have 0.14 states per eV and atom at the Fermi level.", "The resistivity times λ is 41.0 × 10⁻¹⁶ Ω m² at 3° from a, 96.7 along b and 408 at 3° from the normal to the ab plane, with a harmonic mean of 80.7.", "The remaining notes are on the crystal's structure and ground state.", "Spin–orbit coupling takes the ground state's density of states at the Fermi level from 0.13 to 0.16 per eV per atom."]}, "run_times": {"this_property": ["r²SCAN single point with band energies, 5 runs (23 atoms, 90 k-points): from 37 s (bands at 43 k-points) to 3.1 min (bands at 320 k-points) on 16 vCPUs, summing to 8.1 min.", "BoltzTraP2, band interpolation and Boltzmann transport, 3 runs (23 atoms, 5 bands): from 3 s (43 irreducible k-points) to 3 s (314 irreducible k-points) on 4 vCPUs (AMD EPYC), summing to 9 s.", "Together these used 2.2 vCPU-hours."]}}